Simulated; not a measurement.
{"formula": "ZrZn2Sn", "space_group": "P4/mmm", "property": "plasma frequency and Fermi velocity", "method": {"name": "r²SCAN", "program": "The DFT code and BoltzTraP2 26.3.1", "known_error": "In our tests on 28 metals, its plasma frequencies missed the measured ones by 13% in the median and were mostly too high, most of all in the magnets Fe and FeSn, at 1.7 and 2.6 times the measured."}, "notes": ["BoltzTraP2 interpolated the bands from 624 irreducible k-points. The sums over the Fermi surface are at 300 K, without spin–orbit coupling. The plasma frequency is Drude's, unscreened. All electrons are taken to have one mean free path λ, which isn't calculated. Correlations that make electrons heavier are left out."], "values": {"plasma_frequency_eV": 5.56, "rms_fermi_velocity_1e5_m_per_s": 9.2, "resistivity_times_mean_free_path_1e-16_ohm_m2": 15.5, "lowest_plasma_frequency_eV": 5.51, "highest_plasma_frequency_eV": 5.58, "resistivity_times_mean_free_path_along_best_axis_1e-16_ohm_m2": 15.3, "resistivity_times_mean_free_path_along_worst_axis_1e-16_ohm_m2": 15.6}, "structure": {"cell": {"a": 4.169, "c": 4.171}, "sites": [["Zr", "1a", 0, 0, 0], ["Zn", "2e", 0, 0.5, 0.5], ["Sn", "1c", 0.5, 0.5, 0]], "relaxed_in": "r²SCAN", "starting_structure": "a calculated one from the Alexandria database"}, "ground_state": {"method": "r²SCAN", "program": "dft", "energy_above_hull_meV_per_atom": 0, "magnetic_order": "none"}, "notes_on_the_results": {"notes": ["The plasma frequency is 5.58 eV in the ab plane and 5.51 along c, with a root mean square of 5.56. On their own k-mesh, these sums have 0.25 states per eV and atom at the Fermi level.", "The resistivity times λ is 15.6 × 10⁻¹⁶ Ω m² in the ab plane and 15.3 along c, with a harmonic mean of 15.5."]}, "run_times": {"this_property": ["r²SCAN single point with band energies, 5 runs (4 atoms, 588 k-points): from 8 s (bands at 320 k-points) to 19 s (bands at 624 k-points) on 4 vCPUs (AMD EPYC), summing to 58 s.", "BoltzTraP2, band interpolation and Boltzmann transport, 3 runs (4 atoms, 2 bands): from 9 s (624 irreducible k-points) to 10 s (252 irreducible k-points) on 4 vCPUs (AMD EPYC), summing to 29 s.", "Together these used 5.8 vCPU-minutes."]}}